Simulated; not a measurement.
{"formula": "YbRhF6", "space_group": "Fm-3m", "property": "orbital make-up of the electronic states", "method": {"name": "r²SCAN, with Löwdin's projections of the states", "program": "our DFT code", "known_error": "In our tests on 61 crystals, our DFT code and VASP agreed within 0.05 eV on a centre and 1 point on a share nine times in ten, but another choice of orbitals often changes a share by 10 to 60% of itself, and typically moves a centre by 0.1 eV, or by 0.3 for an early metal's d and 0.7 for a metal's p."}, "notes": ["Our DFT code projects the states on free atoms' orbitals, made orthogonal by Löwdin's method, and our own script averages over energy, so counts and shares are approximate.", "A shell's centre is the mean energy of the middle 80% of its filled states, over all its element's atoms, and its marks are the means around their 10% and 90% points. Its count includes its share of the bonds, so a formally empty shell has one too.", "What a shell has below the lowest energy that is counted, as in the 2s bands of N, O and F, is left out, so its count can be short.", "Energies are from the valence-band top, and states are counted down to −12 eV. A shell may have gaps between its marks, so its centre is a mean and needn't be a level. Weight in a distant band can pull a mark far out, and the centre too.", "The shares of the highest filled and the lowest empty state are means over any states that are degenerate with them. Those within 0.3 eV can differ, since a flatter band nearby can outweigh that state.", "The rest of the states lies in shells that aren't named, such as most elements' outer s, or in no orbital, as between the atoms. Most metals' empty p shells aren't projected on, so their neighbours' counts and shares take in part of that weight.", "The d shell of Yb is wide enough to take in part of the neighbours' states, so its weight in the filled states can be too high.", "These states are calculated without spin–orbit coupling, which would split Yb 4f.", "The remaining notes are on the crystal's structure and ground state.", "r²SCAN binds trivalent Yb too weakly, by about 0.6 eV for each Yb atom beyond its usual error, and divalent YbCl₂ by 0.4, in our tests against measurement. It also puts Yb's filled 4f levels too high, which narrows the gap of a compound of divalent Yb or closes it.", "Beside the open 4f shell of trivalent Ce, Eu or Yb, the gap in r²SCAN usually opens at the 4f levels, and was 4 to 8 times too narrow in our tests on five oxides.", "r²SCAN can choose the wrong magnetic order, or give one to a crystal that really has none."], "caution": "The crystal's structure or ground state is in some doubt; see the notes after the results.", "structure": {"cell": {"a": 8.203}, "sites": [["Yb", "4a", 0, 0, 0], ["Rh", "4b", 0.5, 0.5, 0.5], ["F", "24e", 0.2602, 0, 0]], "relaxed_in": "r²SCAN", "starting_structure": "a calculated one from the Open Quantum Materials Database"}, "values": {"filled_shells": {"Yb 5d": {"electrons_per_atom": 0.9, "centre_eV": -4.62, "lower_mark_eV": -6.3, "upper_mark_eV": -2.1}, "Yb 4f": {"electrons_per_atom": 13.0, "centre_eV": -1.85, "lower_mark_eV": -3.0, "upper_mark_eV": -0.9}, "Rh 4d": {"electrons_per_atom": 7.0, "centre_eV": -1.86, "lower_mark_eV": -6.2, "upper_mark_eV": -0.1}, "F 2p": {"electrons_per_atom": 5.6, "centre_eV": -4.28, "lower_mark_eV": -6.1, "upper_mark_eV": -2.6}}, "shares_within_0.3_eV_of_the_valence_band_top_percent": {"Rh 4d": 72, "F 2p": 24, "Yb 4f": 2, "Yb 5d": 1, "the rest": 1}, "shares_within_0.3_eV_of_the_conduction_band_bottom_percent": {"Yb 4f": 90, "Rh 4d": 5, "F 2p": 4, "the rest": 1}, "shares_of_the_highest_filled_state_percent": {"Rh 4d": 72, "F 2p": 28, "the rest": 1}, "shares_of_the_lowest_empty_state_percent": {"Yb 4f": 85, "Rh 4d": 9, "F 2p": 5, "the rest": 1}, "other_spins_edge_below_the_valence_band_top_eV": 0.04, "other_spins_edge_above_the_conduction_band_bottom_eV": 2.22, "top_and_bottom_have_opposite_spins": false}, "ground_state": {"method": "r²SCAN", "program": "our DFT code", "energy_above_hull_meV_per_atom": 67, "magnetic_order": "ferromagnetic", "kind_of_order_is_decided_in_this_method": false}, "notes_on_the_results": {"notes": ["The remaining notes are on the crystal's structure and ground state.", "Another structure of this formula, one built by analogy with a form of CaRhF₆, in space group R-3, lies 19 meV per atom below the crystal.", "The magnetic order is undecided, since the lowest states are too close to rank with confidence.", "A distortion to a lower symmetry strains the crystal by up to 0.5%, which is averaged out in the structure that is given."]}, "run_times": {"this_property": ["Our DFT code, r²SCAN single point with density of states (8 atoms, 6×6×6 k-mesh, 12×12×12 k-mesh for the density of states, spin-polarised): 31 s on 16 vCPUs (Intel Xeon)."]}}